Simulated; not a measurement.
{"formula": "LaAu6Zn6", "space_group": "Immm", "property": "optical response and colour of a metal", "method": {"name": "r²SCAN", "program": "dft", "known_error": "In our tests on 21 metals, its reflectance near 633 nm missed the measured one by 4 percentage points in the median, but by 19 to 28 in copper, TiN and AuAl₂, and in an earlier test by 38 in VN."}, "notes": ["The spectrum is that of independent particles, without local fields or spin–orbit coupling. The free electrons' damping isn't calculated, but taken as 0.1 eV. The transitions between bands are smeared by 0.1 eV, and their lifetimes, which would smooth peaks and dips, are left out.", "A reflectance is a flat surface's at normal incidence, and the colour is that of its mirror reflection in daylight. They and ε are means over polarisations. The film is free-standing and has that mean ε, and the sunlight is AM1.5G. The sphere is far smaller than the wavelength, and a value for a range is a mean over photon energy.", "r²SCAN puts the filled d bands of Au too high, so any transitions from them begin too low, in a true metal by some tenths of an eV. r²SCAN misplaces the f levels of La, so the transitions from or to them are unreliable.", "The lowest plasmon is taken as the first energy at which ε₁ rises through zero with an ε₂ under 2, or under 5 if that zero is sharp. The strongest peak of energy loss can lie far higher. Over 8 eV ε₁ often grazes zero, so the plasmon can be many eV wide, and another zero could have counted. Its energy hasn't been tested against measurement."], "values": {"unscreened_plasma_energy_of_free_electrons_eV": 4.87, "least_unscreened_plasma_energy_over_polarisations_eV": 4.26, "polarisation_of_plasmon_and_onset": "along b", "lowest_plasmon_eV": 11.46, "interband_onset_eV": null, "reflectance_percent": {"450 nm": 64, "550 nm": 71, "633 nm": 69, "650 nm": 69}, "permittivity_at_633_nm": {"ε1": -14, "ε2": 22}, "interband_ε2": {"0.5 eV": 130, "0.75 eV": 86, "1 eV": 55, "1.25 eV": 33, "1.5 eV": 26, "2 eV": 21, "3 eV": 8.4, "5 eV": 5.7}, "plasmonic_quality_−ε1/ε2_at_633_nm": 0.61, "colour_CIELAB": {"L*": 87, "a*": -2, "b*": 5, "C*": 5}, "sunlight_absorbed_by_an_opaque_piece_percent": 27, "daylight_through_a_10_nm_film_percent": 22, "width_of_hyperbolic_range_eV": 0.0, "absorption_of_a_small_sphere_in_water_um2_per_um3": {"400 to 700 nm": 17, "700 to 1350 nm": 3.2}, "mean_interband_ε2_from_800_to_2500_nm": 61}, "structure": {"cell": {"a": 5.18, "b": 9.033, "c": 9.547}, "sites": [["La", "2a", 0, 0, 0], ["Au", "4g", 0, 0.3399, 0], ["Au", "4i", 0, 0, 0.3459], ["Au", "4j", 0.5, 0, 0.1847], ["Zn", "4h", 0, 0.2576, 0.5], ["Zn", "8k", 0.25, 0.25, 0.25]], "relaxed_in": "r²SCAN", "starting_structure": "a calculated one from the Open Quantum Materials Database"}, "ground_state": {"method": "r²SCAN", "program": "dft", "energy_above_hull_meV_per_atom": 14, "magnetic_order": "none"}, "notes_on_the_results": {"notes": ["The free electrons' plasma energy is 4.87 eV (4.4 along a, 5.8 along b and 4.3 along c). The plasmon is given for light polarised along b, where the crystal conducts best. With the transitions between bands, the lowest plasmon lies at 11.46 eV, where that polarisation's ε₁ rises through zero and ε₂, with the free electrons' part, is 1.7.", "Up to 8 eV, the mean ε₂ of the transitions between bands has a local peak of 7.9 at 4.3 eV. For light polarised along b, the ε₂ of the transitions between bands is already over 1 at 0.3 eV, the lowest energy that is looked at, so no onset is given. A clear window, in which it stays under 1 just above the plasmon, is looked for only where the plasmon lies under 5 eV.", "At 633 nm, depending on the polarisation, it reflects 70% along a, 71% along b and 67% along c, a contrast of 5 points by the unrounded values.", "The absorption of a small sphere of it in water has no strong, clear peak between 0.5 and 5 eV, but rises to 90 μm² per μm³ by 5 eV. The sphere's plasmon needs ε₁ near −3.5 and a small ε₂."]}, "run_times": {"this_property": ["r²SCAN single point with independent-particle optics (13 atoms, 288 k-points, 144-point k-mesh for the optics, 180 bands, k·p interpolation between the k-points): 2.9 min on 4 vCPUs (AMD EPYC)."]}}